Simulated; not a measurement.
{"material": "Y on BeTe(110)", "family": "semiconductors under one contact", "design": {"semiconductor": "BeTe", "face": "(110)", "contact": "Y"}, "name": "Y on BeTe(110)", "semiconductor": "BeTe", "semiconductor_face": "(110)", "contact": "Y", "contact_structure": "hcp", "contact_space_group": "P6_3/mmc", "spin": "none, so any magnetic order is left out", "terminating_element": null, "segregated_element": null, "method": "Periodic cells of alternating semiconductor and contact, each with two interfaces and its own orientation of the contact, which takes the strain. The learned potential PET-MAD chose each cell's endings and arrangement. Our DFT code then relaxed all but the semiconductor's middle in r²SCAN (PAW, 480 eV). A barrier joins r²SCAN's Fermi level to the bulk's HSE06 band edges through the electrostatic potential in that middle, with spin–orbit coupling in the valence edge. It and the interface energy are means of the cell's two interfaces. The interface energy is against the bulk semiconductor and the strained contact, whose strain energy is the learned potential's, at the chemical potentials given, which are in the middle of any range that is left free, and against the pure element for any added atoms. That with no reservoir has each cell at the potentials that favour it least, of those that the two crystals allow. A relaxation has settled once its forces are under 0.12 eV/Å and the next step promises under 0.03 eV, or once they are under 0.35 eV/Å and two steps have gained under 0.03 eV.", "check_against_measurements": {"summary": "The calculated electron barriers were compared with 84 published values, for cleanly laid metals and a few silicides on 16 semiconductors, and their difference between two semiconductors under one contact was 0.42 eV off (root mean square), or 0.38 eV without two partly finished cases. Diamond, SiC, GaN and ZnO were then set aside, as their barriers had been 0.6 to 1.2 eV off in separate checks of changing the contact, and on the other eleven it was 0.30 eV off, against 0.58 eV for predicting none, with barriers that were 0.16 eV too low on average, and nearly 0.4 eV on ZnS, ZnTe and CdTe. The difference between two contacts on one III–V crystal was worse than predicting none, and so was that between two nitrides or other such compounds on Si or Ge. On Ge, counting a later comparison, six of the seven contacts that were calculated under 0.35 eV measure 0.49 to 0.60. The ordered alloys, InAs, GaSb, AlSb, AlP, BP, BAs, BeTe, CdSe, the polar faces of CdS, compound contacts on any of these but Si and Ge, hole barriers, interface energies and the effect of changing the face are unchecked.", "properties": {"electron barrier": {"bar": "missed, with an error in a change of 0.42 eV, against a bar of 0.40 and 1.50 for predicting no change, once two partly finished cases are counted", "least_change_taken_as_resolved": "0.45 eV"}}, "failed": {"a barrier's change between two contacts on one III–V crystal": "an error in a change of 0.22 eV, against a bar of 0.40 and 0.17 for predicting no change", "a barrier's change between two nitrides or other such compounds on Si or Ge": "an error in a change of 0.36 eV, against a bar of 0.40 and 0.26 for predicting no change"}}, "notes": ["every interface is clean and at 0 K; the search lets the outer 3 to 4 Å of each crystal mix, which for a reactive metal can take up most or all of the contact, as that may be only 11 Å thick", "the search is short and can miss the lowest arrangement, and the barriers have no image lowering or band bending", "the k-mesh is shifted to leave out the zone's centre, so states at a band's very edge aren't sampled; a negative barrier means that the Fermi level lies in the band, and its size is rough", "VASP supplied the band edges' small steps from the k-mesh to the true extrema, and the spin–orbit shift"], "caution": "Some of these results are doubtful; see the notes after them.", "electron_barrier_eV": 0.94, "hole_barrier_eV": 1.46, "hse06_band_gap_eV": 2.41, "interface_energy_J_per_m2": -1.33, "interface_energy_with_no_reservoir_J_per_m2": -1.02, "values_are": "means over the cells", "cells_without_a_result": 0, "barrier_standard_error_eV": 0.11, "barrier_standard_error_is": "from the difference between a cell's two interfaces", "chemical_potentials_against_the_elements_eV": {"Be": -0.47, "Te": -0.47, "Y": 0.0}, "cells": [{"contact_face": "(0001)", "contact_strains_percent": [2.8, -6.3], "area_angstrom2": 113.3, "formula": "Be56Te66Y47", "electron_barrier_eV": 0.96, "hole_barrier_eV": 1.44, "interface_energy_J_per_m2": -1.42, "rough_electron_barriers_at_the_semiconductors_upper_and_lower_faces_from_the_field_in_its_middle_eV": [1.05, 0.87], "depth_of_the_deepest_atom_whose_bonding_differs_from_the_bulks_angstrom": 4.0, "k_mesh": [4, 2, 1], "largest_force_eV_per_angstrom": 0.061, "relaxation_settled": true, "thickest_mixed_layer_angstrom": 4.1, "contact_atoms": 47, "contact_atoms_over_3.6_angstrom_from_the_semiconductors": 12, "structure_from_the_learned_potential": {"lattice_angstrom": [[-8.005, 5.66, 0.0], [-4.002, -11.32, 0.0], [-0.857, -0.652, 38.847]], "species": ["Y", "Y", "Y", "Y", "Y", "Y", "Y", "Y", "Y", "Y", "Te", "Te", "Te", "Be", "Te", "Y", "Y", "Y", "Y", "Y", "Y", "Te", "Te", "Y", "Be", "Te", "Te", "Be", "Te", "Te", "Be", "Be", "Be", "Be", "Be", "Be", "Be", "Te", "Te", "Te", "Te", "Te", "Te", "Te", "Te", "Te", "Te", "Be", "Be", "Be", "Be", "Be", "Te", "Te", "Te", "Te", "Te", "Be", "Be", "Be", "Be", "Be", "Te", "Te", "Te", "Te", "Te", "Be", "Be", "Be", "Be", "Be", "Te", "Te", "Te", "Te", "Te", "Be", "Be", "Be", "Be", "Be", "Te", "Te", "Te", "Te", "Te", "Be", "Be", "Be", "Be", "Be", "Te", "Te", "Te", "Te", "Te", "Be", "Be", "Be", "Be", "Be", "Te", "Te", "Te", "Te", "Te", "Be", "Be", "Be", "Be", "Be", "Te", "Te", "Te", "Te", "Te", "Be", "Be", "Be", "Be", "Be", "Be", "Be", "Be", "Te", "Te", "Be", "Te", "Te", "Te", "Y", "Te", "Te", "Be", "Te", "Te", "Y", "Y", "Y", "Y", "Y", "Y", "Y", "Y", "Y", "Be", "Te", "Te", "Y", "Y", "Y", "Y", "Y", "Y", "Y", "Y", "Y", "Y", "Y", "Y", "Y", "Y", "Y", "Y", "Y", "Y", "Y", "Y"], "cartesian_positions_angstrom": [[-8.679, -3.622, -15.735], [-4.768, -4.827, -16.094], [-6.295, 1.829, -15.802], [-7.539, -7.083, -15.69], [-9.432, -0.275, -15.739], [-7.231, 5.2, -15.936], [-4.138, -8.29, -15.792], [-2.035, -2.631, -15.762], [-2.652, 0.747, -15.622], [-5.268, -1.533, -14.997], [-6.607, -4.389, -13.652], [-7.392, 0.125, -13.43], [-9.634, -7.106, -13.446], [-2.52, -1.121, -13.311], [-2.391, -7.904, -13.283], [-4.161, -10.617, -12.682], [-4.259, 1.422, -12.671], [-5.401, -7.038, -12.61], [-3.488, -4.136, -12.842], [-8.185, 2.891, -12.524], [-7.774, -2.4, -11.557], [-4.727, -1.489, -11.828], [-6.03, -9.228, -10.527], [-2.208, -0.957, -10.356], [-7.341, 4.635, -10.324], [-6.167, 1.964, -10.205], [-10.003, -4.455, -10.138], [-7.892, 0.325, -9.924], [-6.026, -4.35, -9.901], [-2.003, -4.178, -10.086], [-8.008, -5.483, -9.46], [-3.999, -5.788, -10.32], [-10.068, -2.916, -8.069], [-5.932, -8.479, -8.025], [-6.057, 2.847, -7.941], [-5.965, -2.842, -7.954], [-2.093, -2.827, -7.898], [-7.996, -1.429, -8.194], [-8.08, 4.264, -7.968], [-3.956, -7.052, -8.115], [-4.048, -1.386, -7.978], [-8.0, -7.185, -7.898], [-6.004, -4.245, -6.004], [-6.004, 1.415, -6.004], [-2.001, -4.245, -6.004], [-6.004, -9.905, -6.004], [-10.006, -4.245, -6.004], [-4.002, 0.0, -6.004], [-8.005, -5.66, -6.004], [0.0, 0.0, -6.004], [-4.002, -5.66, -6.004], [-8.005, 0.0, -6.004], [-4.002, -1.415, -4.002], [-8.005, -7.075, -4.002], [-8.005, 4.245, -4.002], [-4.002, -7.075, -4.002], [-8.005, -1.415, -4.002], [-6.004, -8.49, -4.002], [-6.004, -2.83, -4.002], [-10.006, -2.83, -4.002], [-2.001, -2.83, -4.002], [-6.004, 2.83, -4.002], [-6.004, -9.905, -2.001], [-6.004, -4.245, -2.001], [-10.006, -4.245, -2.001], [-2.001, -4.245, -2.001], [-6.004, 1.415, -2.001], [-4.002, -5.66, -2.001], [-4.002, 0.0, -2.001], [-8.005, 0.0, -2.001], [-4.002, -11.32, -2.001], [-8.005, -5.66, -2.001], [-4.002, -7.075, 0.0], [-4.002, -1.415, 0.0], [-8.005, -1.415, 0.0], [-8.005, 4.245, 0.0], [-8.005, -7.075, 0.0], [-2.001, -2.83, 0.0], [-6.004, -8.49, 0.0], [-6.004, 2.83, 0.0], [-10.006, -2.83, 0.0], [-6.004, -2.83, 0.0], [-2.001, -4.245, 2.001], [-6.004, -9.905, 2.001], [-6.004, 1.415, 2.001], [-10.006, -4.245, 2.001], [-6.004, -4.245, 2.001], [-4.002, -11.32, 2.001], [-4.002, -5.66, 2.001], [-8.005, -5.66, 2.001], [-8.005, 0.0, 2.001], [-4.002, 0.0, 2.001], [-8.005, 4.245, 4.002], [-4.002, -7.075, 4.002], [-8.005, -7.075, 4.002], [-8.005, -1.415, 4.002], [-4.002, -1.415, 4.002], [-10.006, -2.83, 4.002], [-2.001, -2.83, 4.002], [-6.004, -2.83, 4.002], [-6.004, 2.83, 4.002], [-6.004, -8.49, 4.002], [-10.006, -4.245, 6.004], [-2.001, -4.245, 6.004], [-6.004, -4.245, 6.004], [-6.004, 1.415, 6.004], [-6.004, -9.905, 6.004], [-8.005, 0.0, 6.004], [-4.002, -11.32, 6.004], [-4.002, 0.0, 6.004], [-8.005, -5.66, 6.004], [-4.002, -5.66, 6.004], [-8.016, -1.446, 7.977], [-3.999, -1.443, 8.009], [-7.988, 4.187, 7.969], [-8.018, -7.036, 8.099], [-4.029, -7.026, 8.088], [-5.981, -2.843, 7.975], [-2.005, -2.839, 7.95], [-6.029, -8.428, 7.928], [-5.977, 2.789, 8.031], [-10.058, -2.788, 7.942], [-7.983, -0.119, 9.957], [-11.981, -5.608, 9.799], [-8.012, -5.508, 10.049], [-5.996, 1.298, 10.066], [-2.038, 1.431, 9.897], [-4.035, -5.634, 10.151], [-2.021, -4.208, 10.049], [-5.961, -4.13, 10.069], [-10.026, -4.15, 9.939], [-3.282, -1.318, 11.006], [-7.921, -1.436, 12.144], [-8.255, 4.604, 12.004], [-5.789, -2.751, 12.146], [-8.105, -6.226, 12.43], [-3.841, -6.36, 12.597], [-7.978, 1.597, 12.411], [-3.996, 2.047, 12.273], [-4.059, -9.281, 12.125], [-7.808, -3.796, 14.342], [-4.145, -3.798, 14.249], [-5.51, -0.706, 14.073], [-6.222, 4.145, 14.43], [-2.114, 0.019, 14.429], [-6.157, -7.45, 14.542], [-4.533, 1.847, 15.021], [-11.234, -4.149, 15.044], [-9.053, 2.667, 15.057], [-5.028, -8.898, 17.481], [-10.249, -0.97, 16.929], [-4.475, 3.559, 17.339], [-7.124, 1.331, 17.071], [-6.528, -2.14, 17.293], [-9.272, -4.354, 17.483], [-3.863, 0.183, 17.368], [-2.955, -3.066, 17.482], [-5.763, -5.376, 17.252], [-8.067, 4.714, 17.425], [-10.942, -2.916, 20.167], [-7.275, -3.996, 20.306], [-3.602, -5.234, 20.008], [-10.009, -6.322, 20.304], [-6.498, -7.446, 20.183], [-8.773, 2.635, 20.185], [-5.219, 1.59, 20.233], [-1.705, 0.373, 20.186], [-8.155, -0.709, 20.052], [-4.588, -1.838, 20.41]]}, "structure_relaxed_in_r2scan": {"lattice_angstrom": [[-8.005, 5.66, 0.0], [-4.002, -11.32, 0.0], [-0.874, -0.724, 38.881]], "species": ["Y", "Y", "Y", "Y", "Y", "Y", "Y", "Y", "Y", "Y", "Te", "Te", "Te", "Be", "Te", "Y", "Y", "Y", "Y", "Y", "Y", "Te", "Te", "Y", "Be", "Te", "Te", "Be", "Te", "Te", "Be", "Be", "Be", "Be", "Be", "Be", "Be", "Te", "Te", "Te", "Te", "Te", "Te", "Te", "Te", "Te", "Te", "Be", "Be", "Be", "Be", "Be", "Te", "Te", "Te", "Te", "Te", "Be", "Be", "Be", "Be", "Be", "Te", "Te", "Te", "Te", "Te", "Be", "Be", "Be", "Be", "Be", "Te", "Te", "Te", "Te", "Te", "Be", "Be", "Be", "Be", "Be", "Te", "Te", "Te", "Te", "Te", "Be", "Be", "Be", "Be", "Be", "Te", "Te", "Te", "Te", "Te", "Be", "Be", "Be", "Be", "Be", "Te", "Te", "Te", "Te", "Te", "Be", "Be", "Be", "Be", "Be", "Te", "Te", "Te", "Te", "Te", "Be", "Be", "Be", "Be", "Be", "Be", "Be", "Be", "Te", "Te", "Be", "Te", "Te", "Te", "Y", "Te", "Te", "Be", "Te", "Te", "Y", "Y", "Y", "Y", "Y", "Y", "Y", "Y", "Y", "Be", "Te", "Te", "Y", "Y", "Y", "Y", "Y", "Y", "Y", "Y", "Y", "Y", "Y", "Y", "Y", "Y", "Y", "Y", "Y", "Y", "Y", "Y"], "cartesian_positions_angstrom": [[-8.66, -3.61, -15.739], [-4.712, -4.759, -16.115], [-6.184, 1.814, -15.856], [-7.474, -7.068, -15.671], [-9.405, -0.265, -15.73], [-7.211, 5.217, -15.947], [-4.083, -8.222, -15.868], [-1.956, -2.594, -15.749], [-2.587, 0.786, -15.594], [-5.271, -1.552, -15.015], [-6.561, -4.411, -13.687], [-7.342, 0.186, -13.529], [-9.608, -7.142, -13.474], [-2.546, -1.128, -13.293], [-2.406, -7.955, -13.322], [-4.181, -10.62, -12.706], [-4.239, 1.408, -12.644], [-5.394, -7.038, -12.564], [-3.471, -4.178, -12.87], [-8.174, 2.892, -12.544], [-7.764, -2.358, -11.652], [-4.745, -1.523, -11.851], [-6.009, -9.284, -10.475], [-2.213, -1.035, -10.405], [-7.333, 4.699, -10.325], [-6.193, 1.917, -10.217], [-9.987, -4.417, -10.099], [-7.903, 0.152, -10.112], [-6.047, -4.303, -9.883], [-1.997, -4.199, -10.047], [-8.004, -5.456, -9.445], [-3.999, -5.711, -10.301], [-10.038, -2.873, -8.049], [-5.931, -8.468, -8.063], [-6.068, 2.837, -7.991], [-6.026, -2.811, -7.946], [-2.09, -2.832, -7.926], [-8.018, -1.393, -8.088], [-8.076, 4.264, -7.961], [-3.964, -7.034, -8.106], [-4.06, -1.382, -7.976], [-8.009, -7.18, -7.892], [-6.004, -4.245, -6.004], [-6.004, 1.415, -6.004], [-2.001, -4.245, -6.004], [-6.004, -9.905, -6.004], [-10.006, -4.245, -6.004], [-4.002, 0.0, -6.004], [-8.005, -5.66, -6.004], [0.0, 0.0, -6.004], [-4.002, -5.66, -6.004], [-8.005, 0.0, -6.004], [-4.002, -1.415, -4.002], [-8.005, -7.075, -4.002], [-8.005, 4.245, -4.002], [-4.002, -7.075, -4.002], [-8.005, -1.415, -4.002], [-6.004, -8.49, -4.002], [-6.004, -2.83, -4.002], [-10.006, -2.83, -4.002], [-2.001, -2.83, -4.002], [-6.004, 2.83, -4.002], [-6.004, -9.905, -2.001], [-6.004, -4.245, -2.001], [-10.006, -4.245, -2.001], [-2.001, -4.245, -2.001], [-6.004, 1.415, -2.001], [-4.002, -5.66, -2.001], [-4.002, 0.0, -2.001], [-8.005, 0.0, -2.001], [-4.002, -11.32, -2.001], [-8.005, -5.66, -2.001], [-4.002, -7.075, 0.0], [-4.002, -1.415, 0.0], [-8.005, -1.415, 0.0], [-8.005, 4.245, 0.0], [-8.005, -7.075, 0.0], [-2.001, -2.83, 0.0], [-6.004, -8.49, 0.0], [-6.004, 2.83, 0.0], [-10.006, -2.83, 0.0], [-6.004, -2.83, 0.0], [-2.001, -4.245, 2.001], [-6.004, -9.905, 2.001], [-6.004, 1.415, 2.001], [-10.006, -4.245, 2.001], [-6.004, -4.245, 2.001], [-4.002, -11.32, 2.001], [-4.002, -5.66, 2.001], [-8.005, -5.66, 2.001], [-8.005, 0.0, 2.001], [-4.002, 0.0, 2.001], [-8.005, 4.245, 4.002], [-4.002, -7.075, 4.002], [-8.005, -7.075, 4.002], [-8.005, -1.415, 4.002], [-4.002, -1.415, 4.002], [-10.006, -2.83, 4.002], [-2.001, -2.83, 4.002], [-6.004, -2.83, 4.002], [-6.004, 2.83, 4.002], [-6.004, -8.49, 4.002], [-10.006, -4.245, 6.004], [-2.001, -4.245, 6.004], [-6.004, -4.245, 6.004], [-6.004, 1.415, 6.004], [-6.004, -9.905, 6.004], [-8.005, 0.0, 6.004], [-4.002, -11.32, 6.004], [-4.002, 0.0, 6.004], [-8.005, -5.66, 6.004], [-4.002, -5.66, 6.004], [-8.011, -1.428, 7.976], [-3.998, -1.424, 7.99], [-7.998, 4.214, 7.969], [-8.02, -7.031, 8.089], [-4.03, -7.024, 8.074], [-5.972, -2.83, 7.988], [-2.011, -2.822, 7.946], [-6.029, -8.436, 7.961], [-5.991, 2.803, 8.05], [-10.053, -2.783, 7.955], [-7.976, -0.075, 9.952], [-11.993, -5.577, 9.819], [-8.008, -5.499, 10.074], [-6.012, 1.355, 10.065], [-2.027, 1.471, 9.948], [-4.033, -5.604, 10.151], [-2.038, -4.175, 10.012], [-5.961, -4.125, 10.059], [-10.025, -4.148, 9.931], [-3.337, -1.328, 11.039], [-7.891, -1.426, 12.071], [-8.271, 4.608, 11.996], [-5.795, -2.746, 12.15], [-8.075, -6.2, 12.443], [-3.821, -6.315, 12.56], [-8.07, 1.59, 12.432], [-4.012, 2.068, 12.288], [-4.016, -9.258, 12.2], [-7.811, -3.734, 14.378], [-4.19, -3.79, 14.33], [-5.58, -0.688, 14.064], [-6.204, 4.098, 14.403], [-2.127, 0.021, 14.423], [-6.122, -7.468, 14.562], [-4.458, 1.832, 15.05], [-11.224, -4.102, 15.121], [-9.091, 2.68, 15.068], [-5.054, -8.929, 17.575], [-10.302, -1.057, 16.786], [-4.416, 3.577, 17.325], [-7.106, 1.346, 17.04], [-6.478, -2.147, 17.282], [-9.234, -4.338, 17.564], [-3.873, 0.153, 17.341], [-2.897, -3.107, 17.55], [-5.731, -5.391, 17.329], [-7.971, 4.68, 17.394], [-10.925, -2.944, 20.203], [-7.244, -4.02, 20.324], [-3.588, -5.29, 20.04], [-10.008, -6.372, 20.339], [-6.517, -7.495, 20.232], [-8.743, 2.538, 20.186], [-5.17, 1.547, 20.22], [-1.697, 0.238, 20.174], [-8.119, -0.774, 19.998], [-4.6, -1.879, 20.408]]}}, {"contact_face": "(0001)", "contact_strains_percent": [2.8, -6.3], "area_angstrom2": 113.3, "formula": "Be57Te66Y48", "electron_barrier_eV": 0.93, "hole_barrier_eV": 1.48, "interface_energy_J_per_m2": -1.24, "rough_electron_barriers_at_the_semiconductors_upper_and_lower_faces_from_the_field_in_its_middle_eV": [1.13, 0.72], "depth_of_the_deepest_atom_whose_bonding_differs_from_the_bulks_angstrom": 4.0, "k_mesh": [4, 2, 1], "largest_force_eV_per_angstrom": 0.048, "relaxation_settled": true, "thickest_mixed_layer_angstrom": 4.2, "contact_atoms": 48, "contact_atoms_over_3.6_angstrom_from_the_semiconductors": 15, "structure_from_the_learned_potential": {"lattice_angstrom": [[4.002, 5.66, 0.0], [-12.007, 11.32, 0.0], [1.541, -3.662, 38.969]], "species": ["Y", "Y", "Y", "Y", "Y", "Y", "Y", "Y", "Y", "Y", "Te", "Te", "Te", "Be", "Y", "Y", "Y", "Y", "Y", "Y", "Te", "Te", "Te", "Y", "Be", "Te", "Te", "Te", "Te", "Be", "Be", "Te", "Be", "Be", "Be", "Be", "Be", "Be", "Be", "Te", "Te", "Te", "Te", "Te", "Te", "Te", "Te", "Te", "Te", "Be", "Be", "Be", "Be", "Be", "Te", "Te", "Te", "Te", "Te", "Be", "Be", "Be", "Be", "Be", "Te", "Te", "Te", "Te", "Te", "Be", "Be", "Be", "Be", "Be", "Te", "Te", "Te", "Te", "Te", "Be", "Be", "Be", "Be", "Be", "Te", "Te", "Te", "Te", "Te", "Be", "Be", "Be", "Be", "Be", "Te", "Te", "Te", "Te", "Te", "Be", "Be", "Be", "Be", "Be", "Te", "Te", "Te", "Te", "Te", "Be", "Be", "Be", "Be", "Be", "Te", "Te", "Te", "Te", "Te", "Be", "Be", "Be", "Be", "Be", "Be", "Be", "Be", "Be", "Te", "Te", "Te", "Te", "Te", "Y", "Te", "Be", "Te", "Te", "Te", "Y", "Y", "Y", "Y", "Y", "Y", "Y", "Y", "Y", "Y", "Te", "Be", "Y", "Y", "Y", "Y", "Y", "Y", "Y", "Y", "Y", "Y", "Y", "Y", "Y", "Y", "Y", "Y", "Y", "Y", "Y", "Y"], "cartesian_positions_angstrom": [[0.408, 0.402, -16.36], [1.094, 7.368, -16.492], [-5.68, 14.242, -16.597], [-7.663, 11.385, -16.319], [-3.932, 10.835, -16.093], [-9.532, 14.615, -16.338], [-2.445, 7.547, -15.754], [-6.265, 8.143, -15.495], [-0.759, 4.456, -15.4], [-4.549, 4.836, -15.235], [2.112, 5.524, -14.264], [-9.674, 12.395, -14.224], [-5.901, 10.625, -13.665], [-2.431, 5.732, -13.477], [-8.758, 9.522, -13.181], [-0.129, 7.406, -12.887], [-3.241, 11.829, -12.648], [-3.926, 8.021, -12.528], [-0.094, 1.552, -12.558], [-7.605, 12.801, -12.238], [-4.407, 4.772, -12.141], [-0.697, 4.444, -12.157], [-7.31, 15.688, -11.646], [-6.267, 9.888, -10.667], [-9.024, 10.855, -10.588], [-5.476, 12.818, -10.17], [1.938, 6.986, -10.125], [-1.942, 7.222, -10.086], [-10.052, 13.038, -10.095], [-0.095, 5.595, -10.041], [-3.76, 11.001, -10.046], [-5.836, 6.981, -9.874], [-3.806, 5.674, -9.926], [-11.922, 11.412, -9.777], [-1.996, 2.768, -8.033], [-5.937, 14.102, -8.005], [-1.961, 8.475, -7.988], [-10.005, 14.216, -7.935], [-6.073, 8.488, -7.92], [-8.06, 9.991, -8.114], [-0.035, 4.232, -8.029], [-3.95, 4.214, -8.004], [-4.011, 9.84, -7.961], [-7.957, 15.536, -7.94], [-6.004, 12.735, -6.004], [-2.001, 7.075, -6.004], [-6.004, 7.075, -6.004], [-10.006, 12.735, -6.004], [2.001, 7.075, -6.004], [-8.005, 11.32, -6.004], [-4.002, 5.66, -6.004], [-4.002, 11.32, -6.004], [-12.007, 11.32, -6.004], [0.0, 5.66, -6.004], [-8.005, 9.905, -4.002], [-4.002, 4.245, -4.002], [-4.002, 9.905, -4.002], [-8.005, 15.566, -4.002], [0.0, 4.245, -4.002], [-6.004, 14.15, -4.002], [-2.001, 8.49, -4.002], [-6.004, 8.49, -4.002], [2.001, 2.83, -4.002], [-2.001, 2.83, -4.002], [-6.004, 12.735, -2.001], [-2.001, 7.075, -2.001], [-6.004, 7.075, -2.001], [-10.006, 12.735, -2.001], [2.001, 7.075, -2.001], [-8.005, 11.32, -2.001], [-4.002, 5.66, -2.001], [-4.002, 11.32, -2.001], [-12.007, 11.32, -2.001], [0.0, 5.66, -2.001], [-8.005, 9.905, 0.0], [-4.002, 4.245, 0.0], [-4.002, 9.905, 0.0], [-8.005, 15.566, 0.0], [0.0, 4.245, 0.0], [-6.004, 14.15, 0.0], [-2.001, 8.49, 0.0], [-6.004, 8.49, 0.0], [2.001, 2.83, 0.0], [-2.001, 2.83, 0.0], [-6.004, 12.735, 2.001], [-2.001, 7.075, 2.001], [-6.004, 7.075, 2.001], [-10.006, 12.735, 2.001], [2.001, 7.075, 2.001], [-8.005, 11.32, 2.001], [-4.002, 5.66, 2.001], [-4.002, 11.32, 2.001], [-12.007, 11.32, 2.001], [0.0, 5.66, 2.001], [-8.005, 9.905, 4.002], [-4.002, 4.245, 4.002], [-4.002, 9.905, 4.002], [-8.005, 15.566, 4.002], [0.0, 4.245, 4.002], [-6.004, 14.15, 4.002], [-2.001, 8.49, 4.002], [-6.004, 8.49, 4.002], [-10.006, 14.15, 4.002], [-2.001, 2.83, 4.002], [-6.004, 12.735, 6.004], [-2.001, 7.075, 6.004], [-6.004, 7.075, 6.004], [-10.006, 12.735, 6.004], [2.001, 7.075, 6.004], [-8.005, 11.32, 6.004], [-4.002, 5.66, 6.004], [-4.002, 11.32, 6.004], [-12.007, 11.32, 6.004], [0.0, 5.66, 6.004], [-7.959, 15.608, 7.994], [-7.989, 9.898, 7.964], [-0.022, 4.176, 7.954], [-4.036, 4.217, 8.027], [-4.008, 9.888, 8.028], [-9.946, 14.216, 7.906], [-6.001, 14.172, 7.974], [-6.007, 8.483, 8.035], [-2.038, 2.808, 7.992], [-2.015, 8.456, 8.024], [-8.014, 11.47, 9.772], [-4.117, 5.672, 9.959], [-0.094, 5.495, 9.91], [-4.035, 11.348, 9.956], [-9.821, 13.073, 10.029], [-6.011, 12.828, 10.081], [1.972, 6.941, 10.022], [-6.078, 7.138, 10.156], [-2.069, 7.015, 10.073], [-7.582, 16.484, 10.96], [-8.42, 10.214, 11.852], [-1.239, 1.753, 12.3], [0.006, 4.069, 12.109], [-4.269, 4.435, 12.094], [-4.274, 10.112, 12.095], [-8.151, 13.157, 12.715], [-0.056, 7.105, 12.4], [-4.569, 7.324, 13.084], [-4.296, 13.051, 12.95], [0.37, 1.991, 14.521], [-2.279, 4.112, 14.314], [-10.241, 10.246, 14.28], [-2.318, 10.301, 14.442], [-6.43, 10.434, 14.279], [2.362, 4.905, 14.12], [-1.938, 7.211, 14.701], [-8.978, 12.677, 15.311], [-6.781, 7.621, 16.315], [-6.343, 13.252, 16.372], [0.124, 5.776, 16.627], [-3.747, 6.211, 16.922], [-7.796, 16.897, 17.268], [-10.06, 14.305, 17.299], [-8.413, 10.608, 17.222], [-4.433, 10.288, 17.285], [-1.715, 2.828, 17.556], [-1.156, 8.743, 17.448], [-4.725, 12.93, 19.608], [-6.506, 9.774, 19.895], [-6.515, 16.055, 20.32], [-8.156, 13.042, 19.754], [0.233, 2.324, 20.308], [0.223, 8.466, 20.65], [1.794, 5.557, 19.808], [-1.688, 5.518, 19.741], [-5.676, 5.691, 19.842], [-3.446, 8.316, 19.944]]}, "structure_relaxed_in_r2scan": {"lattice_angstrom": [[4.002, 5.66, 0.0], [-12.007, 11.32, 0.0], [1.599, -3.541, 38.981]], "species": ["Y", "Y", "Y", "Y", "Y", "Y", "Y", "Y", "Y", "Y", "Te", "Te", "Te", "Be", "Y", "Y", "Y", "Y", "Y", "Y", "Te", "Te", "Te", "Y", "Be", "Te", "Te", "Te", "Te", "Be", "Be", "Te", "Be", "Be", "Be", "Be", "Be", "Be", "Be", "Te", "Te", "Te", "Te", "Te", "Te", "Te", "Te", "Te", "Te", "Be", "Be", "Be", "Be", "Be", "Te", "Te", "Te", "Te", "Te", "Be", "Be", "Be", "Be", "Be", "Te", "Te", "Te", "Te", "Te", "Be", "Be", "Be", "Be", "Be", "Te", "Te", "Te", "Te", "Te", "Be", "Be", "Be", "Be", "Be", "Te", "Te", "Te", "Te", "Te", "Be", "Be", "Be", "Be", "Be", "Te", "Te", "Te", "Te", "Te", "Be", "Be", "Be", "Be", "Be", "Te", "Te", "Te", "Te", "Te", "Be", "Be", "Be", "Be", "Be", "Te", "Te", "Te", "Te", "Te", "Be", "Be", "Be", "Be", "Be", "Be", "Be", "Be", "Be", "Te", "Te", "Te", "Te", "Te", "Y", "Te", "Be", "Te", "Te", "Te", "Y", "Y", "Y", "Y", "Y", "Y", "Y", "Y", "Y", "Y", "Te", "Be", "Y", "Y", "Y", "Y", "Y", "Y", "Y", "Y", "Y", "Y", "Y", "Y", "Y", "Y", "Y", "Y", "Y", "Y", "Y", "Y"], "cartesian_positions_angstrom": [[0.522, 0.238, -16.376], [1.169, 7.376, -16.446], [-5.661, 14.122, -16.626], [-7.796, 11.367, -16.331], [-3.886, 10.884, -16.124], [-9.553, 14.617, -16.437], [-2.419, 7.484, -15.815], [-6.139, 8.202, -15.508], [-0.751, 4.441, -15.346], [-4.568, 4.825, -15.238], [2.132, 5.47, -14.301], [-9.754, 12.542, -14.216], [-5.933, 10.759, -13.734], [-2.432, 5.784, -13.476], [-8.807, 9.594, -13.338], [-0.079, 7.43, -12.95], [-3.256, 11.935, -12.697], [-3.792, 8.156, -12.543], [-0.184, 1.575, -12.566], [-7.627, 12.85, -12.302], [-4.432, 4.826, -12.15], [-0.676, 4.479, -12.129], [-7.356, 15.712, -11.681], [-6.331, 9.861, -10.769], [-9.122, 10.87, -10.799], [-5.593, 12.762, -10.113], [1.926, 7.001, -10.073], [-1.976, 7.241, -10.05], [-10.081, 13.033, -10.101], [-0.111, 5.635, -10.046], [-3.788, 11.014, -10.071], [-5.906, 6.996, -9.839], [-3.86, 5.71, -9.941], [-11.928, 11.419, -9.796], [-2.002, 2.785, -8.039], [-5.942, 14.112, -8.02], [-1.973, 8.495, -7.986], [-10.006, 14.213, -7.97], [-6.078, 8.504, -7.916], [-8.044, 9.968, -8.085], [-0.037, 4.247, -8.027], [-3.961, 4.237, -8.004], [-4.007, 9.856, -7.964], [-7.964, 15.552, -7.941], [-6.004, 12.735, -6.004], [-2.001, 7.075, -6.004], [-6.004, 7.075, -6.004], [-10.006, 12.735, -6.004], [2.001, 7.075, -6.004], [-8.005, 11.32, -6.004], [-4.002, 5.66, -6.004], [-4.002, 11.32, -6.004], [-12.007, 11.32, -6.004], [0.0, 5.66, -6.004], [-8.005, 9.905, -4.002], [-4.002, 4.245, -4.002], [-4.002, 9.905, -4.002], [-8.005, 15.566, -4.002], [0.0, 4.245, -4.002], [-6.004, 14.15, -4.002], [-2.001, 8.49, -4.002], [-6.004, 8.49, -4.002], [2.001, 2.83, -4.002], [-2.001, 2.83, -4.002], [-6.004, 12.735, -2.001], [-2.001, 7.075, -2.001], [-6.004, 7.075, -2.001], [-10.006, 12.735, -2.001], [2.001, 7.075, -2.001], [-8.005, 11.32, -2.001], [-4.002, 5.66, -2.001], [-4.002, 11.32, -2.001], [-12.007, 11.32, -2.001], [0.0, 5.66, -2.001], [-8.005, 9.905, 0.0], [-4.002, 4.245, 0.0], [-4.002, 9.905, 0.0], [-8.005, 15.566, 0.0], [0.0, 4.245, 0.0], [-6.004, 14.15, 0.0], [-2.001, 8.49, 0.0], [-6.004, 8.49, 0.0], [2.001, 2.83, 0.0], [-2.001, 2.83, 0.0], [-6.004, 12.735, 2.001], [-2.001, 7.075, 2.001], [-6.004, 7.075, 2.001], [-10.006, 12.735, 2.001], [2.001, 7.075, 2.001], [-8.005, 11.32, 2.001], [-4.002, 5.66, 2.001], [-4.002, 11.32, 2.001], [-12.007, 11.32, 2.001], [0.0, 5.66, 2.001], [-8.005, 9.905, 4.002], [-4.002, 4.245, 4.002], [-4.002, 9.905, 4.002], [-8.005, 15.566, 4.002], [0.0, 4.245, 4.002], [-6.004, 14.15, 4.002], [-2.001, 8.49, 4.002], [-6.004, 8.49, 4.002], [-10.006, 14.15, 4.002], [-2.001, 2.83, 4.002], [-6.004, 12.735, 6.004], [-2.001, 7.075, 6.004], [-6.004, 7.075, 6.004], [-10.006, 12.735, 6.004], [2.001, 7.075, 6.004], [-8.005, 11.32, 6.004], [-4.002, 5.66, 6.004], [-4.002, 11.32, 6.004], [-12.007, 11.32, 6.004], [0.0, 5.66, 6.004], [-7.956, 15.624, 7.998], [-8.002, 9.905, 7.958], [-0.026, 4.191, 7.964], [-4.04, 4.218, 8.008], [-4.015, 9.882, 8.01], [-9.938, 14.227, 7.93], [-6.013, 14.171, 7.984], [-6.022, 8.483, 8.045], [-2.045, 2.809, 8.008], [-2.022, 8.454, 8.036], [-8.016, 11.459, 9.8], [-4.128, 5.653, 9.962], [-0.111, 5.509, 9.941], [-4.043, 11.326, 9.958], [-9.799, 13.072, 10.024], [-6.003, 12.798, 10.034], [1.923, 6.971, 10.006], [-6.08, 7.113, 10.11], [-2.09, 7.018, 10.061], [-7.641, 16.567, 11.027], [-8.439, 10.187, 11.851], [-1.282, 1.788, 12.282], [0.01, 4.1, 12.126], [-4.239, 4.432, 12.084], [-4.269, 10.096, 12.087], [-8.101, 13.178, 12.708], [-0.107, 7.134, 12.441], [-4.476, 7.284, 13.065], [-4.252, 13.017, 12.952], [0.395, 1.888, 14.46], [-2.266, 4.109, 14.378], [-10.234, 10.222, 14.316], [-2.29, 10.312, 14.455], [-6.436, 10.482, 14.282], [2.379, 4.869, 14.118], [-1.928, 7.182, 14.74], [-8.969, 12.573, 15.223], [-6.772, 7.693, 16.31], [-6.337, 13.229, 16.33], [0.138, 5.845, 16.66], [-3.752, 6.207, 16.934], [-7.885, 16.848, 17.309], [-10.06, 14.24, 17.195], [-8.446, 10.663, 17.293], [-4.397, 10.33, 17.273], [-1.65, 2.835, 17.572], [-1.119, 8.761, 17.42], [-4.733, 13.051, 19.546], [-6.437, 9.814, 19.91], [-6.454, 16.138, 20.345], [-8.099, 13.179, 19.707], [0.315, 2.344, 20.279], [0.183, 8.569, 20.613], [1.764, 5.617, 19.854], [-1.706, 5.49, 19.767], [-5.779, 5.754, 19.751], [-3.411, 8.272, 19.912]]}}], "notes_on_the_results": {"notes": ["in cells 1 and 2 the two interfaces together are rich in the semiconductor's anions, as the search could choose among a face's endings and add atoms; a real contact with fewer to draw on could have another barrier", "in all of its cells the two crystals have mixed, so the interface isn't abrupt: the barrier there is that of the mixed layer found, and not of the contact's own crystal and face, and the interface energy includes the heat of that reaction, as far as this thin cell and short search let it go", "the search could add or remove atoms at the chemical potentials given, as if from a reservoir, and the interface energy includes what that gained; had the two crystals been their only source, with pure elements left over, the same cells would give −1.02 J/m², or less if those elements reacted in turn", "in cell 2 the thin contact has sheared, changed its structure or lost its order, as most atoms in its middle have left its crystal's sites, and the interface energy includes what that gained"]}, "run_times": ["structure search with the learned potential PET-MAD, 2 runs (169 to 171 atoms): 599 to 762 s each on 16 vCPUs (AMD EPYC).", "r²SCAN relaxation in our DFT code, 2 runs (169 to 171 atoms): 563 to 564 s each on 16 vCPUs (Intel Xeon).", "r²SCAN single point in our DFT code (169 atoms): 254 s on 60 vCPUs (AMD EPYC).", "r²SCAN single point in our DFT code (171 atoms): 220 s on 60 vCPUs (AMD EPYC)."]}